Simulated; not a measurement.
{"formula": "Sr4BiTe3", "space_group": "Pm-3m", "property": "magnetic ground state among collinear orders", "method": {"name": "r²SCAN+rVV10", "program": "dft", "known_error": "On metals with no moment on V to Ni or in an f shell in our tests, it told rightly whether a magnet has a net moment or is an antiferromagnet in 4 of 7, gave moments to 7 of 18 that have no magnetic order, and made weak magnets' moments several times too large. Its competing phases and elements may have used any of our builds. Put on one zero, their energies agreed within 0.13 meV per atom in nine of ten, but about one magnetic run in fifty ended in another state."}, "notes": ["The moments are spins alone, and a site's is that within a sphere whose radius is about 0.4 of its atom's shortest bond.", "The values with spin–orbit coupling rest on a further run, with no atom moved and the spins started along c. All the others leave it out."], "caution": "Some of these results are doubtful; see the notes after them.", "structure": {"cell": {"a": 6.694}, "sites": [["Sr", "1a", 0, 0, 0], ["Sr", "3c", 0, 0.5, 0.5], ["Bi", "1b", 0.5, 0.5, 0.5], ["Te", "3d", 0.5, 0, 0]], "relaxed_in": "r²SCAN+rVV10", "starting_structure": "a calculated one from the Alexandria database"}, "values": {"magnetic_order": "ferromagnetic", "kind_of_order_is_decided_in_this_method": false, "net_moment_μB_per_formula_unit": 0.14, "magnetisation_T": 0.005, "site_moments_μB": {"Bi": 0.06}, "spin_polarisation_at_fermi_level_percent": -5, "with_spin_orbit": {"net_spin_moment_μB_per_formula_unit": 0.06}, "without_it_on_the_same_k_points": {"net_spin_moment_μB_per_formula_unit": 0.13}, "list_of_orders": [{"order": "parallel spins (0.2 μB on Bi)", "energy_meV_per_magnetic_atom": 0}, {"order": "no moments", "energy_meV_per_magnetic_atom": 4.1}]}, "ground_state": {"method": "r²SCAN+rVV10", "program": "dft", "energy_above_hull_meV_per_atom": 105}, "notes_on_the_results": {"notes": ["By their coarse meshes of k-points, the list's energies can be several meV off.", "The polarisation is averaged over about 0.1 eV, and is negative since it favours the minority spin.", "The magnetic order is undecided, since the lowest states are too close to rank with confidence. The values are for one of them. DFT often gives a metal weak moments that the real one lacks, so this one's may not be real.", "No state is clearly lower than this one, of those found from five collinear starts. The list's distances and energies, per Bi, are from rougher runs with fewer k-points, on the structure relaxed from parallel spins. With the two compared states relaxed and with the full k-points, the best other state lies 0.5 meV per Bi higher. One rougher run, whose opposed spins are slight within the atomic spheres, ended 1.2 meV per Bi below parallel spins, and isn't counted among the other states.", "Spin–orbit coupling takes the ground state's density of states at the Fermi level from 0.55 to 0.36 per eV per atom. So large a change may come from a sharp peak, and is then unreliable."]}}